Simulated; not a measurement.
{"formula": "MnTiO3", "space_group": "R3c", "property": "band gap and magnetic moments under pressure", "method": {"name": "r²SCAN+U (U = 1.7 eV on Mn and 1.4 eV on Ti), from cells of slightly less and more volume with the shape and atoms relaxed, at 0 K", "program": "dft", "known_error": "In our tests of r²SCAN on nine mostly stiff crystals without moments, the gap's dE/d ln V was on average 1.0 eV from the measured one and its dE/dP 7 meV per GPa, though a soft crystal's error per GPa can be many times that, and those tests say nothing of a magnet's slopes."}, "notes": ["The remaining notes are on the crystal's structure and ground state.", "The measured crystal that matches it was made under high pressure, and may be only metastable at normal pressure.", "A real form can lie above another if it is made at high pressure or temperature. DFT can also misrank two forms, as r²SCAN puts rutile above anatase, and hcp Co above bcc.", "In our tests on oxides of divalent Mn or Ni, the gap in r²SCAN with a U was mostly too narrow, by up to 1.8 eV.", "r²SCAN+U can choose the wrong magnetic order, or give one to a crystal that really has none."], "caution": "The crystal's structure or ground state is in some doubt; see the notes after the results.", "values": {"gap_slope_with_pressure_meV_per_GPa": -17.8, "gap_slope_with_log_volume_eV": 3.0, "least_direct_gap_slope_with_log_volume_eV": 2.9, "log_moment_slope_with_log_volume": 0.07, "hydrostatic_bulk_modulus_GPa": 169}, "measured": ["Measured: bulk modulus 179 GPa (powder, 300 K, X-ray diffraction in a diamond anvil cell).", "Measured: bulk modulus 158 GPa (LiNbO3 structure (MnTiO3 II), isothermal).", "Measured: bulk modulus 158 GPa (LiNbO3 structure (MnTiO3-II), single crystal, isothermal, K' assumed 4, diamond anvil cell XRD)."], "structure": {"cell": {"a": 5.203, "c": 13.777}, "sites": [["Mn", "6a", 0, 0, 0], ["Ti", "6a", 0, 0, 0.2219], ["O", "18b", 0.0568, 0.342, 0.2851]], "relaxed_in": "r²SCAN+U (U = 1.7 eV on Mn and 1.4 eV on Ti)", "starting_structure": "a measured one from the Crystallography Open Database"}, "ground_state": {"method": "r²SCAN+U", "program": "dft", "energy_above_hull_meV_per_atom": 37, "band_gap_eV": 2.38, "magnetic_order": "antiferromagnetic"}, "notes_on_the_results": {"notes": ["With 2% less and more volume (steps of 0.02 in ln V), and the shape and atoms relaxed, in the same magnetic order, the pressure changes by +3.58 and −3.18 GPa, which is a bulk modulus of 169 GPa. Each 1% of volume changes a by 0.25% and c by 0.50%.", "The r²SCAN+U gap changes by −58 meV when squeezed and by +62 meV when stretched, so dE/d ln V is 3.00 eV and dE/dP is −17.8 meV per GPa.", "The least direct gap changes by −55 meV when squeezed and by +61 meV when stretched, so its dE/d ln V is 2.90 eV and its dE/dP is −17.2 meV per GPa.", "The integral of the spin density's size, which is 0.97 μB per atom, changes by −0.15% when squeezed and by +0.14% when stretched, so d ln m/d ln V is 0.07.", "The remaining notes are on the crystal's structure and ground state.", "The crystal lies 37 meV per atom above another structure of this formula, a measured one (COD 9007384) in space group R-3."]}, "run_times": {"this_property": ["r²SCAN+U relaxation in a fixed cell, 5 runs (10 atoms, 7×7×7 k-mesh, spin-polarised): from 10 s (1 step) to 24 s (5 steps) on 16 vCPUs (AMD EPYC), summing to 83 s.", "r²SCAN+U single point with band energies, 3 runs (10 atoms, 7×7×7 k-mesh, spin-polarised): from 11 s (bands at 46 k-points) to 12 s (bands at 57 k-points) on 16 vCPUs (AMD EPYC), summing to 34 s.", "Together these used 31 vCPU-minutes."]}}